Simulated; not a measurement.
{"material": "amorphous Fe₇₃Nb₁₄Ta₁₃", "nominal_atomic_percent": {"Fe": 73.0, "Nb": 14.0, "Ta": 13.0}, "how_its_cells_were_made": "The learned potential PET-OMat-S 1.0 cooled 4 melts of about 100 atoms (starting temperature 1800 to 2000 K) at 14 to 16 K/ps, with its pressure corrected to DFT's, to 45% of their starting temperature, and then to 300 K in a few ps. VASP, in r²SCAN at one k-point, with collinear spin from a ferromagnetic start, then relaxed each glass's atoms and volume at 0 K. So fast a quench leaves more disorder than a real glass has, and the composition may really crystallise or unmix.", "cell": "Number 1 of 4. One cell's values scatter about the glass's.", "atoms_in_the_cell": {"Fe": 71, "Nb": 13, "Ta": 13}, "structure": {"method": "A learned potential's quench, relaxed in r²SCAN by VASP.", "cubic_cell_side_angstrom": 10.933, "positions_angstrom": {"Fe": [[4.8, 8.2, 10.1], [8.31, 2.11, 0.34], [9.63, 8.76, 0.45], [0.89, 1.05, 5.83], [8.71, 5.21, 3.56], [6.16, 3.6, 5.55], [1.54, 3.52, 6.49], [7.78, 1.6, 6.37], [8.59, 10.79, 9.97], [6.12, 0.81, 9.9], [10.62, 2.09, 1.65], [7.23, 5.99, 5.8], [10.2, 0.02, 0.83], [1.55, 3.24, 10.76], [1.78, 7.76, 2.91], [3.85, 3.6, 5.96], [4.78, 1.74, 4.6], [5.62, 8.49, 5.32], [8.05, 1.93, 8.84], [7.23, 10.78, 7.82], [1.88, 5.18, 2.02], [4.81, 5.86, 5.21], [10.43, 8.77, 2.84], [5.13, 7.24, 7.48], [0.36, 6.92, 1.05], [10.92, 6.14, 3.38], [5.05, 8.4, 1.67], [3.13, 1.28, 6.72], [5.36, 4.8, 7.53], [1.95, 2.81, 2.15], [1.86, 5.57, 10.2], [9.6, 1.25, 4.78], [2.9, 7.61, 8.59], [3.94, 8.01, 3.8], [7.07, 1.6, 4.18], [1.03, 9.25, 0.86], [10.19, 8.32, 6.9], [3.7, 4.4, 0.57], [10.4, 1.95, 9.96], [2.54, 9.63, 9.86], [4.06, 3.6, 3.13], [4.12, 5.94, 2.69], [4.53, 10.56, 0.36], [3.6, 1.07, 2.54], [8.85, 4.14, 9.79], [0.8, 7.85, 5.09], [3.97, 2.04, 0.34], [6.61, 9.23, 9.32], [10.65, 9.95, 5.0], [8.91, 8.56, 9.08], [9.0, 7.61, 4.6], [5.47, 6.06, 0.67], [1.07, 6.66, 7.21], [3.1, 5.56, 7.31], [8.08, 10.1, 5.11], [3.02, 9.74, 2.11], [0.1, 10.31, 9.58], [9.36, 6.4, 10.49], [5.79, 10.85, 5.83], [7.84, 8.93, 2.81], [3.18, 7.77, 6.09], [1.26, 1.52, 8.4], [8.56, 2.94, 2.69], [2.41, 2.24, 4.46], [8.49, 3.51, 5.07], [4.3, 5.81, 9.52], [9.34, 6.33, 8.11], [3.59, 0.94, 9.17], [9.07, 6.87, 2.0], [6.43, 4.25, 3.39], [6.99, 10.49, 0.87]], "Nb": [[2.97, 7.34, 0.57], [6.09, 2.03, 1.74], [5.66, 10.34, 3.19], [8.64, 0.34, 2.66], [5.96, 3.56, 9.99], [0.04, 3.31, 4.02], [3.17, 10.28, 4.89], [1.62, 9.69, 7.25], [7.54, 4.84, 1.01], [3.23, 3.43, 8.75], [9.77, 10.86, 7.38], [6.57, 6.86, 3.28], [2.22, 5.45, 4.68]], "Ta": [[7.27, 7.9, 0.48], [0.49, 7.75, 9.5], [10.16, 5.51, 5.88], [7.8, 4.12, 7.54], [0.93, 0.29, 3.13], [10.45, 4.46, 1.03], [7.53, 8.36, 6.95], [10.12, 2.67, 7.03], [1.77, 0.77, 0.31], [4.56, 9.81, 7.81], [6.93, 6.3, 9.17], [0.27, 4.51, 8.75], [5.53, 1.97, 7.56]]}}, "density": {"method": "The volume that VASP's r²SCAN gave after the learned potential's quench.", "known_error": "Against 31 measured amorphous metals it was 3% high on average, and its root-mean-square error in a change was 9%.", "g_per_cm3": 9.56}}